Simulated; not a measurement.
{"formula": "Sr5PbO6", "space_group": "C2/m", "property": "electric field gradients and quadrupole couplings", "method": {"name": "r²SCAN", "program": "dft", "known_error": "In our tests on 74 crystals, 83 quadrupole couplings of various elements lay typically 10% from the measured ones, and within 25% four times in five, though small ones can be far off."}, "notes": ["The gradients are for atoms at rest. Vzz is the tensor's principal value of largest size. A coupling is the size of eQVzz/h, for the isotope's tabulated quadrupole moment Q (Stone, IAEA, INDC(NDS)-0833, 2021). A site's number counts its element's sites in the structure's order.", "Spin–orbit coupling is left out, which can move the gradients at and beside Pb. In our tests it moved some heavy elements' by next to nothing, and Bi's in Bi₂Se₃ by over half.", "We haven't compared a gradient at Pb with measurement, so the known error doesn't cover it.", "The remaining notes are on the crystal's structure and ground state.", "The gap in r²SCAN is typically 20 to 30% too narrow, by our tests.", "With spin–orbit coupling a gap in r²SCAN is usually too narrow, so it needn't be nearer the real one than the gap without."], "structure": {"cell": {"a": 6.33, "b": 10.96, "c": 6.326, "beta": 109.49}, "sites": [["Sr", "2a", 0, 0, 0], ["Sr", "4g", 0, 0.335, 0], ["Sr", "4h", 0, 0.167, 0.5], ["Pb", "2d", 0, 0.5, 0.5], ["O", "4i", 0.2442, 0, 0.7546], ["O", "8j", 0.2451, 0.1704, 0.2461]], "relaxed_in": "r²SCAN", "starting_structure": "a calculated one from the Alexandria database"}, "values": {"sites": {"Sr1": {"Vzz_1e21_V_per_m2": -1.31, "asymmetry": 0.76, "isotope": "87Sr", "quadrupole_coupling_size_MHz": 9.67, "highest_NQR_line_MHz": 1.53}, "Sr2": {"Vzz_1e21_V_per_m2": 0.74, "asymmetry": 0.48, "isotope": "87Sr", "quadrupole_coupling_size_MHz": 5.46, "highest_NQR_line_MHz": 0.893}, "Sr3": {"Vzz_1e21_V_per_m2": -0.35, "asymmetry": 0.18, "isotope": "87Sr", "quadrupole_coupling_size_MHz": 2.6, "highest_NQR_line_MHz": 0.432}, "Pb": {"Vzz_1e21_V_per_m2": 0.72, "asymmetry": 0.19}, "O1": {"Vzz_1e21_V_per_m2": 2.44, "asymmetry": 0.09, "Vzz_axis": "along its bonds to Pb and Sr", "isotope": "17O", "quadrupole_coupling_size_MHz": 1.51, "highest_NQR_line_MHz": 0.452}, "O2": {"Vzz_1e21_V_per_m2": 2.49, "asymmetry": 0.05, "Vzz_axis": "along its bonds to Pb and Sr", "isotope": "17O", "quadrupole_coupling_size_MHz": 1.54, "highest_NQR_line_MHz": 0.462}}}, "ground_state": {"method": "r²SCAN", "program": "dft", "energy_above_hull_meV_per_atom": 18, "magnetic_order": "none"}, "notes_on_the_results": {"notes": ["By Löwdin's projections, O1's p orbital along the axis of Vzz holds 1.61 electrons, and the two across it 1.69 each on average; O2's p orbital along the axis of Vzz holds 1.61 electrons, and the two across it 1.69 each on average. These counts move charge from anions to cations, so they compare only between sites with like neighbours, and to about 0.03 electron. In our tests an imbalance of under 0.2 electron followed the gradient poorly."]}, "run_times": {"this_property": ["r²SCAN single point with electric field gradients (12 atoms, 192 k-points): 29 s on 4 vCPUs (Intel Xeon).", "r²SCAN single point (12 atoms, 192 k-points): 42 s on 4 vCPUs (Intel Xeon).", "Together these used 4.7 vCPU-minutes."]}}